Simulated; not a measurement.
{"formula": "InSnBi2", "space_group": "P4/mmm", "property": "plasma frequency and Fermi velocity", "method": {"name": "r²SCAN+rVV10", "program": "The DFT code and BoltzTraP2 26.3.1", "known_error": "In our tests on 28 metals, its plasma frequencies missed the measured ones by 13% in the median and were mostly too high, most of all in the magnets Fe and FeSn, at 1.7 and 2.6 times the measured."}, "notes": ["BoltzTraP2 interpolated the bands from 1080 irreducible k-points. The sums over the Fermi surface are at 300 K, without spin–orbit coupling. The plasma frequency is Drude's, unscreened. All electrons are taken to have one mean free path λ, which isn't calculated. Correlations that make electrons heavier are left out."], "caution": "The crystal's structure or ground state is in some doubt; see the notes after the results.", "values": {"plasma_frequency_eV": 8.29, "rms_fermi_velocity_1e5_m_per_s": 11.9, "resistivity_times_mean_free_path_1e-16_ohm_m2": 8.92, "lowest_plasma_frequency_eV": 8.26, "highest_plasma_frequency_eV": 8.35, "resistivity_times_mean_free_path_along_best_axis_1e-16_ohm_m2": 8.75, "resistivity_times_mean_free_path_along_worst_axis_1e-16_ohm_m2": 9.01}, "structure": {"cell": {"a": 5.382, "c": 3.949}, "sites": [["In", "1a", 0, 0, 0], ["Sn", "1c", 0.5, 0.5, 0], ["Bi", "2e", 0, 0.5, 0.5]], "relaxed_in": "r²SCAN+rVV10", "starting_structure": "a calculated one from the Alexandria database"}, "ground_state": {"method": "r²SCAN+rVV10", "program": "dft", "energy_above_hull_meV_per_atom": 161, "magnetic_order": "none"}, "notes_on_the_results": {"notes": ["The plasma frequency is 8.26 eV in the ab plane and 8.35 along c, with a root mean square of 8.29. On their own k-mesh, these sums have 0.54 states per eV and atom at the Fermi level.", "The resistivity times λ is 9.01 × 10⁻¹⁶ Ω m² in the ab plane and 8.75 along c, with a harmonic mean of 8.92.", "The remaining notes are on the crystal's structure and ground state.", "The crystal's relaxation moved far from the starting structure."]}, "run_times": {"this_property": ["r²SCAN+rVV10 single point with band energies, 2 runs (4 atoms, 350 k-points): 14 s (bands at 74 k-points) and 16 s (bands at 180 k-points) on 4 vCPUs (Intel Xeon).", "r²SCAN+rVV10 single point with band energies, 5 runs (4 atoms, 350 k-points): from 9 s (bands at 320 k-points) to 17 s (bands at 1,080 k-points) on 16 vCPUs (Intel Xeon), summing to 57 s.", "BoltzTraP2, band interpolation and Boltzmann transport, 4 runs (4 atoms, 7 bands): from 12 s (74 irreducible k-points) to 16 s (1,080 irreducible k-points) on 4 vCPUs (Intel Xeon), summing to 55 s.", "Together these used 21 vCPU-minutes."]}}